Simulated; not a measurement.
{"formula": "Sr3O(OH)4", "space_group": "P-3m1", "property": "band gap", "method": {"name": "HSE06, without phonons or spin–orbit coupling, but for the values that name the coupling", "program": "dft", "known_error": "In our tests on crystals other than halides to which it gave 4 to 6 eV, HSE06 missed 14 measured band gaps by 0.4 eV on average, nearly always too narrow, and 28 edges of absorption by as much, either way."}, "values": {"band_gap_eV": 5.01, "gap_type": "direct", "valence_top_at": "Γ", "conduction_bottom_at": "Γ", "least_direct_gap_eV": 5.01, "band_gap_with_spin_orbit_eV": 4.99}, "structure": {"cell": {"a": 3.771, "c": 13.155}, "sites": [["Sr", "1a", 0, 0, 0], ["Sr", "2d", "1/3", "2/3", 0.3889], ["O", "1b", 0, 0, 0.5], ["O", "2d", "1/3", "2/3", 0.0927], ["O", "2d", "1/3", "2/3", 0.7048], ["H", "2d", "1/3", "2/3", 0.1657], ["H", "2d", "1/3", "2/3", 0.7781]], "relaxed_in": "r²SCAN+rVV10", "starting_structure": "a calculated one, made by putting other elements into a structure from the Materials Project or the Crystallography Open Database and relaxing it with the learned potential PET-OMat"}, "ground_state": {"method": "r²SCAN+rVV10", "program": "dft", "energy_above_hull_meV_per_atom": 40, "band_gap_eV": 3.91, "magnetic_order": "none"}, "notes_on_the_results": {"notes": ["The gap with spin–orbit coupling is HSE06's, less the 0.02 eV that the coupling takes from the gap in r²SCAN on this structure."]}, "run_times": {"this_property": ["HSE06 single point with band energies (12 atoms, 36 k-points, bands at 5 k-points): 13 s on 16 vCPUs (Intel Xeon).", "r²SCAN single point, 2 runs (12 atoms): 4 s (72 k-points) and 5 s (300 k-points) on 4 vCPUs.", "r²SCAN single point with band energies, 2 runs (12 atoms, 72 k-points): 4 s (bands at 3 k-points) and 7 s (bands at 60 k-points) on 4 vCPUs (Intel Xeon).", "r²SCAN+SOC single point with band energies (12 atoms, 72 k-points, with a search for the band edges over many further k-points): 3 s on 16 vCPUs (AMD EPYC).", "Together these used 5.6 vCPU-minutes.", "Of these, the runs added for a study of the band edges with spin–orbit coupling (methods run: r²SCAN, r²SCAN+SOC) used 2.1 vCPU-minutes.", "A calculation may also rest on runs that weren't added for it."]}}